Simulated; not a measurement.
{"step": "CH3CH2CH2* → CH3CHCH2* + H*", "face": "δ-Ni₂Si(100)", "about": "Part of a network of reactions for the thermal atomic layer deposition of Ni2Si on itself. The slab was cut from the crystal at rev-vdW-DF2's lattice (a = 5.016, b = 3.715, c = 7.040 Å), and is 6.9 Å thick, with its lowest 44% of atoms held and Ni outermost. In rev-vdW-DF2 it had the lowest surface energy, by only 1 to 3%, of 57 endings of 9 low-index faces that aren't polar, each in its smallest cell, at chemical potentials midway between those of the film's equilibria with its two neighbouring solids. In rev-vdW-DF2's tests of this slab with Cl, CO and an adatom, a finer k-mesh than the energies' moved an energy of adsorption by up to 0.007 eV (0.5%), a wider cell (where the site was the same) by 0.009 eV (0.7%), and more held layers by 0.07 eV (5.0%), where the percentages are of those energies' mean size. The film is taken to be this form of the crystal, though it may grow in another, or be amorphous.", "method": "Plane-wave PAW DFT in our DFT code. rev-vdW-DF2 made the structures and vibrations, from starts that learned potentials proposed, and r²SCAN+rVV10, optB88-vdW and RPBE are single points on those structures. optB88-vdW is close kin to rev-vdW-DF2, so their agreement shows little, and RPBE has no dispersion, so it binds large fragments too weakly. A star marks what is adsorbed. Each fragment is alone in its cell on a clean face, where a film that grows is crowded and rough. Energies are electronic, with no zero-point energy unless they say so. The slab is Ni48Si24, with its lowest 32 atoms held, in a cell of 1.05 nm² by 25 Å, with a dipole correction. Its k-mesh is 2×2 shifted for structures and 3×3 for energies, which are extrapolated from a Gaussian smearing of 0.2 eV. Each energy had a search for lower electronic states. rev-vdW-DF2's also tested for a magnet, and the other methods have spin only where it found one. Wavenumbers are with the slab held still, so by the reduced mass the stretch of a bond to one of its atoms is too low, by up to about half where that atom is much the lighter. Reactants and products are each at their lowest found, and apart, from runs that aren't among those timed here. Atoms count as bonded within 1.22 times the sum of their covalent radii plus 0.1 Å, and hollows of different stacking aren't told apart.", "search": "The learned potential PET-MAD began 18 scans and 40 guesses with the bonds half made, and refined the lowest, which it also tried at 24 other places. Another learned potential climbed from 32 copies of the lowest tops. DFT tried 2 of the lowest paths, and a lower one may exist. Moves between sites and conformers are taken to be faster than the step. One calculator jumped between all these structures, which is the likely cause of any warning on its trajectory's energy.", "known_errors": ["Against 15 barriers of small molecules on Ru, Rh, Ir and NiAl, derived from measurements (three are those of functionals that match molecular beams, one of them RPBE), the mean absolute error was 0.41 eV (46% of the mean size) in rev-vdW-DF2, 0.50 (55%) in r²SCAN+rVV10, 0.35 (39%) in optB88-vdW and 0.16 (18%) in RPBE. On average rev-vdW-DF2 put the 7 from the gas 0.56 eV (77%) too low, the 5 splittings on the surface 0.29 eV (31%) too low and the 3 recombinations 0.28 eV (22%) too high. In rev-vdW-DF2, 29 differences between them of over 0.2 eV (0.87 on average) were 58% off, and 86% had the right sign. So rev-vdW-DF2 missed our pass mark (0.2 eV and 25%, with differences under 50% off and 85% right in sign). RPBE met it. Trends between faces are barely tested. No measured case had a halogen, a precursor or a large ligand, or was on Mo or a silicide.", "A random 162 steps were searched again on PET-MAD alone, about three times as hard and from another seed. In rev-vdW-DF2 its top was over 0.1 eV lower (about 14% of a typical barrier) in 24, and that much higher in 11. Only 10 of the lower ones were converged saddles that lead to the products, and those were at most 0.5 eV lower.", "As a test of the program alone, VASP made r²SCAN+rVV10 single points on the same structures for 1099 steps of smaller fragments without spin. Its barriers differed from our DFT code's by a mean 0.004 eV (0.6% of their mean size), and by at most 0.03."], "outcome": "The top is a saddle that was converged on DFT's forces, with a negative curvature along its mode. DFT relaxations from its two sides gave the structures before and after it. Those could stop at 0.05 eV/Å, so either may be a shelf and no true minimum.", "top_above_the_reactants_eV": {"rev-vdW-DF2": 0.15, "r²SCAN+rVV10": 0.13, "optB88-vdW": 0.25, "RPBE": 0.25, "range": "0.12 eV, 62% of their mean size (0.12 eV without RPBE)"}, "reaction_energy_eV": {"rev-vdW-DF2": -0.27, "r²SCAN+rVV10": -0.26, "optB88-vdW": -0.23, "RPBE": -0.18, "range": "0.09 eV, 38% of their mean size (0.04 eV without RPBE)", "signs": "agree"}, "rates": {"about": "By transition-state theory, at kT/h over the highest in free energy of the top and the two sides, with no tunnelling, diffusion or count of equivalent paths. Where two fragments meet, a constant is per site, and is to be multiplied by both coverages. The adsorbate's atoms vibrate harmonically on a rigid slab, with imaginary modes and those under 50 cm⁻¹ raised to that, which understates the entropy of what is loosely bound.", "°C": [200, 300, 400], "forward": {"rev-vdW-DF2_zero_point_change_to_the_top_eV": -0.13, "rev-vdW-DF2_prefactor_over_the_top_at_300_°C_per_s": "7.8e+12", "log10_rate_constant_per_s": {"rev-vdW-DF2": [12.6, 12.7, 12.8], "r²SCAN+rVV10": [12.8, 12.9, 13.0], "optB88-vdW": [11.5, 11.8, 12.0], "RPBE": [11.6, 11.9, 12.1], "range": [1.3, 1.1, 1.0], "range_without_RPBE": [1.3, 1.1, 1.0]}}, "backward": {"rev-vdW-DF2_zero_point_change_to_the_top_eV": 0.0, "rev-vdW-DF2_prefactor_over_the_top_at_300_°C_per_s": "4.3e+12", "log10_rate_constant_per_s": {"rev-vdW-DF2": [8.2, 9.0, 9.5], "r²SCAN+rVV10": [8.6, 9.3, 9.8], "optB88-vdW": [7.6, 8.5, 9.1], "RPBE": [8.1, 8.9, 9.5], "range": [1.0, 0.8, 0.7], "range_without_RPBE": [1.0, 0.8, 0.7]}}}, "in_rev-vdW-DF2": {"apart": {"CH3CH2CH2*": "C to 1 Ni and 1 Si; H to 1 Ni", "CH3CHCH2*": "C to 1 Ni (×2)", "H*": "H to 2 Ni"}, "along_the_path": {"before": {"eV_against_the_top_on_the_structures_mesh": -0.07, "parting_C4–H5_Å": 1.2, "bonded": "C to 1 Ni (×2); H to 1 Ni"}, "top": {"eV_against_the_top_on_the_structures_mesh": 0.0, "parting_C4–H5_Å": 1.44, "bonded": "C to 1 Ni (×2); H to 1 Ni"}, "after": {"eV_against_the_top_on_the_structures_mesh": -0.25, "parting_C4–H5_Å": 2.21, "bonded": "C to 1 Ni (×2); H to 2 Ni"}}, "at_the_top": {"bonds_to_the_slab_Å": {"C1–Ni(s)": [1.99], "C4–Ni(s)": [2.1], "H5–Ni(s)": [1.6]}, "own_bonds_Å": {"C1–C4": 1.45, "C4–C7": 1.52}, "bader_charge_e": -0.1, "bader_charges_e": {"C1": -0.15, "C4": -0.07, "C7": 0.04}, "work_function_eV": {"clean": 4.95, "with_it": 4.28}, "d_band_centre_of_the_bonded_atoms_when_clean_eV": -1.33, "largest_move_of_a_slab_atom_Å": 0.24, "wavenumbers_cm-1": "634i 42 70 101 202 223 354 400 516 668 743 889 931 943 1018 1109 1158 1178 1320 1356 1419 1428 1437 1611 2907 2978 2998 3015 3017 3101", "structure_Å": "C1 0.00 0.00 1.90; H2 0.35 -1.02 2.09; H3 -1.07 0.16 2.06; C4 0.88 1.11 2.20; H5 1.54 1.68 1.05; H6 1.85 0.82 2.63; C7 0.28 2.37 2.80; H8 -0.66 2.63 2.29; H9 0.96 3.23 2.73; H10 0.05 2.19 3.86; Ni(s) 0.66 0.69 0.15"}}, "run_times": ["a search for a fragment's poses with the learned potential PET-MAD (82 atoms): 601 s on 16 vCPUs (AMD EPYC).", "a search for a step's saddles with the learned potential PET-MAD (82 atoms): 1,067 s on 16 vCPUs (AMD EPYC).", "rev-vdW-DF2 search for a saddle and its ends in our DFT code, with the learned potential PET-MAD choosing the steps (82 atoms): 578 s on 16 vCPUs (AMD EPYC).", "rev-vdW-DF2 relaxation of a slab in our DFT code (72 atoms): 23 s on 16 vCPUs (AMD EPYC).", "rev-vdW-DF2 single point on a slab in our DFT code, with a search for lower electronic states, 3 runs (72 to 82 atoms): 17 to 486 s each on 16 vCPUs (AMD EPYC, Intel Xeon).", "r²SCAN+rVV10 single point on a slab in our DFT code, with a search for lower electronic states, 2 runs (72 to 82 atoms): 100 to 152 s each on 16 vCPUs (AMD EPYC).", "optB88-vdW single point on a slab in our DFT code, with a search for lower electronic states, 2 runs (72 to 82 atoms): 37 to 50 s each on 16 vCPUs (AMD EPYC).", "RPBE single point on a slab in our DFT code, with a search for lower electronic states, 2 runs (72 to 82 atoms): 30 to 37 s each on 16 vCPUs (AMD EPYC).", "searches for saddles and their ends with a learned potential, and not DFT (82 atoms): 18 s on one shared H100.", "rev-vdW-DF2 force constants of an adsorbate by finite differences in our DFT code, 2 runs (82 atoms): 349 to 1,324 s each on 16 vCPUs (AMD EPYC, Intel Xeon)."]}